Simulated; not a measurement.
{"formula": "LaPt2Au3", "space_group": "P6/mmm", "property": "Mössbauer parameters", "of": {"nucleus": "197Au"}, "method": {"name": "r²SCAN", "program": "dft", "known_error": "Those of linear gold(I) were 11 to 38% too small, and those of square-planar gold(III) up to 1.9 mm/s off, most of all where the measured one is near zero."}, "notes": ["Spin–orbit coupling is left out, which can move the gradients at and beside Pt and Au. In our tests it moved some heavy elements' by next to nothing, and Bi's in Bi₂Se₃ by over half."], "caution": "The crystal's structure or ground state is in some doubt; see the notes after the results.", "values": {"sites": {"Au": {"isomer_shift_mm_per_s": null, "quadrupole_splitting_mm_per_s": 2.88, "Vzz_1e21_V_per_m2": 25.4, "asymmetry": 0.66, "Vzz_axis": "at right angles to c"}}}, "structure": {"cell": {"a": 5.5, "c": 4.578}, "sites": [["La", "1a", 0, 0, 0], ["Pt", "2c", "1/3", "2/3", 0], ["Au", "3g", 0.5, 0, 0.5]], "relaxed_in": "r²SCAN", "starting_structure": "a calculated one from the Alexandria database"}, "ground_state": {"method": "r²SCAN", "program": "dft", "energy_above_hull_meV_per_atom": 72, "magnetic_order": "none"}, "notes_on_the_results": {"notes": ["The parameters are for atoms at rest. Velocities are for the γ ray of 77.3 keV. The splitting has the sign of eQVzz, for the ground level's tabulated quadrupole moment Q of +547 mb (Stone, IAEA, INDC(NDS)-0833, 2021).", "At Au the isomer shift comes out as +1.49 mm/s.", "By Löwdin's projections in the DFT code, Au's d orbitals hold 9.66 electrons, and dxy + dx²−y² − (dxz + dyz)/2 − dz² is −0.04, with z along the axis of Vzz. These counts move charge from anions to cations, so they compare only between sites with like neighbours, and to about 0.03 electron. A positive imbalance makes Vzz more positive, but uneven p orbitals, which aren't counted, often outweigh it.", "The isomer shift is against a source in Pt, from the density at the nucleus by a straight line that is fitted to the measured shifts of 12 sites. It misses those by nearly a fifth of their range, so the shift isn't given as a value.", "The remaining notes are on the crystal's structure and ground state.", "The crystal lies 72 meV per atom above another structure of this formula, one built by analogy with a form of CePt₂Au₃, in space group Imm2."]}, "run_times": {"this_property": ["r²SCAN single point with electric field gradients (6 atoms, 4,050 k-points): 57 s on 4 vCPUs (Intel Xeon).", "r²SCAN single point with electric field gradients on a coarser k-mesh as a check (6 atoms, 2,016 k-points): 35 s on 4 vCPUs (Intel Xeon).", "r²SCAN single point (6 atoms, 891 k-points): 28 s on 4 vCPUs (Intel Xeon).", "Together these used 8.0 vCPU-minutes."]}}